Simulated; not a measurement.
{"formula": "BaTiO3", "space_group": "P6_3/mmc", "property": "surface energy and band edges", "of": {"face": "(1 0 -1 2)", "termination": "2 O, with half a plane of Ba4O4 at 0.72 Å, Ti at 1.27 Å and O at 2.04 Å beneath it as cut"}, "method": {"name": "r²SCAN on a slab, with HSE06 for the band edges that are marked so", "program": "dft", "known_error": "In our tests on ten faces, ionisation energies were on average 0.4 eV off in HSE06 and 0.8 in r²SCAN, and up to 1.1 and 1.7 too low (MgO), and seven faces' affinities 0.3 and 0.4 eV off on average, and up to 0.9 and 1.2; the surface energy is untested."}, "notes": ["The band edges are the crystal's own, and leave out the face's states in the gap.", "The cut isn't flat, but goes round some atoms.", "The cut breaks 28.6 Ba–O (2.81 to 2.99 Å) and 6.1 Ti–O (1.95 to 1.99 Å) bonds per nm², for the two new faces together.", "The slab is bare and stoichiometric. A learned potential (PET-OMat) chose its cut and starting positions, from which r²SCAN relaxed it, with its middle held. A reconstruction may have been missed.", "The remaining notes are on the crystal's structure and ground state.", "The crystal lies 8 meV per atom above another structure of this formula, a measured one (COD 9016624) in space group R3m.", "A real form can lie above another if it is made at high pressure or temperature. DFT can also misrank two forms, as r²SCAN puts rutile above anatase, and hcp Co above bcc.", "The gap in r²SCAN is typically 20 to 30% too narrow, by our tests."], "caution": "Some of these results are doubtful; see the notes after them.", "values": {"surface_energy_J_per_m2": 1.2, "ionisation_energy_eV": 5.34, "electron_affinity_eV": 3.1, "ionisation_energy_hse06_eV": 6.1, "electron_affinity_hse06_eV": 2.78, "gap_at_face_eV": 2.03, "filled_surface_states_above_valence_top_eV": 0.21, "tensile_surface_stress_averaged_over_directions_N_per_m": -0.3, "outer_atoms_move_out_from_slab_middle_A": {"O": -0.07}}, "measured": ["Measured on BaTiO3 (phase not stated): electron affinity 3.82 eV (conduction band minimum relative to vacuum).", "Measured on BaTiO3 (P4mm): electron affinity 3.82 eV."], "structure": {"cell": {"a": 5.727, "c": 13.954}, "sites": [["Ba", "2b", 0, 0, 0.25], ["Ba", "4f", "1/3", "2/3", 0.097], ["Ti", "2a", 0, 0, 0], ["Ti", "4f", "1/3", "2/3", 0.6537], ["O", "6h", 0.5179, 0.0358, 0.25], ["O", "12k", 0.1652, 0.3304, 0.5806]], "relaxed_in": "r²SCAN", "starting_structure": "a measured one from the Crystallography Open Database", "slab": {"atoms": 150, "thickness_A": 20.2, "surface_cell": {"a": 5.73, "b": 17.12, "gamma": 90.0}}}, "ground_state": {"method": "r²SCAN", "program": "dft", "energy_above_hull_meV_per_atom": 8, "magnetic_order": "none"}, "notes_on_the_results": {"notes": ["The surface stress isn't converged with thickness: a thinner slab gives -0.6 N/m.", "Another cut of this face gives 1.18 J/m², as the mean of its two sides.", "Another cut of this face, which the learned potential puts about as low or lower, wasn't calculated to the end or failed a check."]}, "run_times": {"this_property": ["The learned potential PET-OMat, first guess at the structure, which DFT may not use (30 atoms): 10 s on 4 vCPUs (Intel Xeon).", "The learned potential PET-OMat, screening and relaxations of candidate slabs, 7 runs: from 14 s (at most 128 atoms) to 6.7 min (at most 200 atoms, 5 faces) on 16 vCPUs, summing to 23 min.", "r²SCAN single point, 25 runs: from 16 s (90 atoms, 3 k-points, cell with vacuum) to 15 min (150 atoms, 40 k-points, cell with vacuum) on 16 vCPUs (AMD EPYC), summing to 92 min.", "r²SCAN single point, 4 runs (30 atoms): from 17 s (40 k-points) to 35 s (48 k-points) on 4 vCPUs (AMD EPYC), summing to 1.8 min.", "r²SCAN single point, 2 runs (270 atoms, 18 k-points, cell with vacuum): 17 to 21 min each on 32 vCPUs (Intel Xeon).", "r²SCAN relaxation in a fixed cell, 8 runs (cell with vacuum): from 28 s (90 atoms, 6 k-points, 6 steps) to 3.0 min (150 atoms, 6 k-points, 10 steps) on 16 vCPUs (AMD EPYC), summing to 12 min.", "r²SCAN single point with band energies, 4 runs (150 atoms, 8 k-points, bands at 18 k-points, cell with vacuum): 2.7 to 5.3 min each on 16 vCPUs (AMD EPYC), summing to 16 min.", "r²SCAN single point with band energies (30 atoms, 32 k-points, bands at 1 k-point): 17 s on 4 vCPUs (AMD EPYC).", "HSE06 single point (30 atoms, 32 k-points): 21 s on 16 vCPUs (AMD EPYC).", "HSE06 single point, 4 runs (90 atoms, 3 k-points, cell with vacuum): 2.0 to 3.2 min each on 16 vCPUs (AMD EPYC), summing to 9.8 min.", "Together these used 61 vCPU-hours.", "These runs were for 9 cuts of its faces together."]}}